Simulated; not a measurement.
{"formula": "LiHgPS4", "space_group": "I-4", "property": "phonon spectrum", "method": {"name": "harmonic phonons by finite displacements in r²SCAN", "program": "The DFT code for the forces and phonopy 4.13 for the dynamical matrices, with our own scripts for the force constants, their interpolation and the sums", "known_error": "In our tests of r²SCAN on insulators without moments, the highest optical frequency at Γ, without any longitudinal shift, was typically 1.3% from the measured one (91 crystals) and the entropy at 298 K 1.2% (62), with nine in ten within about 6 and 4%, but one soft polar mode was 30% too low. Those tests had phonopy's usual interpolation, and not this one, which hasn't been tested against measurement. It's least sure for the softest sound waves, which it can make too stiff or too soft, and so for the displacements, above all in layers, chains or molecules."}, "notes": ["The force constants are from frozen waves at 4 distinct wavevectors, on a superlattice that is at least 11 Å across.", "The LO–TO splitting is from Born charges and ε∞ found by perturbation theory with r²SCAN.", "The optical frequencies at Γ are without the shift of the longitudinal modes.", "The sums over the modes are given whether or not the crystal survives to each temperature, and leave out anharmonicity and thermal expansion.", "An instability between the calculated wavevectors could be missed, as could a weak one to a uniform strain.", "The Debye temperature is that of a Debye spectrum with the same mean frequency, and can lie far from the usual one, which rests on the sound waves.", "Wavevectors q are in the reciprocal axes of the conventional cell.", "The values leave out spin–orbit coupling.", "The remaining notes are on the crystal's structure and ground state.", "The gap in r²SCAN is typically 20 to 30% too narrow, by our tests."], "values": {"has_imaginary_modes": false, "highest_frequency_cm-1": 578, "optical_frequencies_at_gamma_cm-1": [42, 42, 49, 132, 132, 167, 236, 240, 260, 286, 286, 353, 370, 370, 417, 494, 543, 543], "highest_longitudinal_frequency_at_gamma_cm-1": 578, "frequencies_at_zone_boundary_cm-1": {"q = (1/2, 0, 1/2)": [23, 34, 48, 62, 74, 89, 135, 139, 164, 228, 237, 263, 282, 290, 341, 373, 381, 423, 508, 553, 570], "q = (0, 0, 1)": [34, 34, 40, 64, 64, 134, 143, 143, 145, 226, 233, 273, 273, 300, 322, 382, 382, 423, 534, 558, 558], "q = (1/2, 1/2, 0)": [34, 36, 44, 67, 81, 101, 115, 135, 175, 224, 244, 260, 271, 313, 352, 356, 375, 426, 515, 547, 577]}, "dispersion_cm-1": {"(ζ, 0, 0)": {"ζ = 0": [0, 0, 0, 42, 49, 58, 132, 137, 167, 236, 240, 260, 286, 289, 353, 370, 391, 417, 494, 543, 578], "ζ = 1/4*": [18, 25, 36, 50, 64, 72, 129, 135, 164, 233, 238, 259, 286, 291, 347, 372, 387, 420, 499, 546, 576], "ζ = 1/2*": [25, 36, 44, 63, 75, 99, 125, 139, 162, 226, 239, 265, 282, 294, 336, 373, 383, 423, 510, 553, 570], "ζ = 3/4*": [29, 38, 42, 67, 71, 114, 137, 142, 157, 226, 236, 272, 276, 299, 325, 379, 382, 422, 525, 557, 563], "ζ = 1": [34, 34, 40, 64, 64, 134, 143, 143, 145, 226, 233, 273, 273, 300, 322, 382, 382, 423, 534, 558, 558]}, "(ζ, ζ, 0)": {"ζ = 0": [0, 0, 0, 42, 49, 58, 132, 137, 167, 236, 240, 260, 286, 289, 353, 370, 391, 417, 494, 543, 578], "ζ = 1/8*": [18, 20, 29, 50, 59, 62, 129, 136, 166, 236, 238, 259, 285, 292, 351, 370, 389, 419, 497, 545, 577], "ζ = 1/4*": [26, 29, 44, 61, 70, 84, 122, 135, 165, 230, 241, 258, 280, 299, 349, 369, 382, 423, 504, 548, 574], "ζ = 3/8*": [32, 35, 45, 66, 80, 97, 117, 135, 170, 225, 243, 259, 274, 308, 349, 363, 376, 425, 511, 548, 575], "ζ = 1/2": [34, 36, 44, 67, 81, 101, 115, 135, 175, 224, 244, 260, 271, 313, 352, 356, 375, 426, 515, 547, 577]}, "(0, 0, ζ)": {"ζ = 0": [0, 0, 0, 42, 42, 74, 132, 132, 167, 240, 243, 271, 286, 286, 357, 370, 370, 417, 536, 543, 543], "ζ = 1/4*": [18, 18, 28, 46, 46, 78, 132, 132, 166, 237, 242, 275, 285, 285, 353, 372, 372, 418, 535, 545, 545], "ζ = 1/2*": [28, 28, 41, 56, 56, 94, 134, 134, 162, 231, 238, 281, 281, 283, 342, 376, 376, 421, 534, 550, 550], "ζ = 3/4*": [33, 33, 41, 62, 62, 118, 140, 140, 154, 227, 235, 276, 276, 294, 329, 380, 380, 422, 534, 556, 556], "ζ = 1": [34, 34, 40, 64, 64, 134, 143, 143, 145, 226, 233, 273, 273, 300, 322, 382, 382, 423, 534, 558, 558]}}, "density_of_states": {"bin_width_cm-1": 40, "percent_of_modes": [10, 14, 6, 10, 4, 8, 9, 7, 5, 9, 5, 0, 4, 6, 4]}, "mean_frequency_cm-1": 249, "mean_frequency_by_element_cm-1": {"Li": 319, "Hg": 53, "P": 403, "S": 241}, "debye_temperature_of_the_mean_frequency_K": 477, "widest_gap_cm-1": 68, "branch_groups": [{"branches": 9, "range_cm-1": [0, 175], "kinetic_energy_percent": {"S": 57, "Hg": 32}}, {"branches": 2, "range_cm-1": [224, 244], "kinetic_energy_percent": {"S": 82, "P": 12}}, {"branches": 3, "range_cm-1": [258, 313], "kinetic_energy_percent": {"S": 71, "Li": 22}}, {"branches": 3, "range_cm-1": [322, 391], "kinetic_energy_percent": {"Li": 63, "S": 36}}, {"branches": 1, "range_cm-1": [417, 426], "kinetic_energy_percent": {"S": 92}}, {"branches": 1, "range_cm-1": [494, 536], "kinetic_energy_percent": {"P": 60, "S": 40}}, {"branches": 2, "range_cm-1": [543, 578], "kinetic_energy_percent": {"P": 64, "S": 35}}], "zero_point_energy_meV_per_atom": 46.2, "vibrational_free_energy_meV_per_atom": {"50 K": 45, "100 K": 40, "200 K": 22, "298 K": -5, "600 K": -129, "1000 K": -350}, "vibrational_entropy_J_per_K_mol_atoms": {"50 K": 5.6, "100 K": 12.1, "200 K": 22.7, "298 K": 30.7, "600 K": 46.7, "1000 K": 59.1}, "isochoric_heat_capacity_J_per_K_mol_atoms": {"50 K": 6.9, "100 K": 12.0, "200 K": 18.5, "298 K": 21.4, "600 K": 23.9, "1000 K": 24.6}, "isochoric_specific_heat_at_298_K_J_per_g_K": 0.408, "mean_on_site_force_constant_N_per_m": {"Li": 45, "Hg": 67, "P": 364, "S": 150}, "rms_displacement_along_one_axis_at_298_K_Å": {"Li": 0.166, "Hg": 0.173, "P": 0.113, "S": 0.144}, "rms_displacement_along_one_axis_at_0_K_Å": {"Li": 0.096, "Hg": 0.048, "P": 0.049, "S": 0.06}, "rms_displacement_by_axis_at_298_K_Å": {"Li": {"c": 0.184, "perpendicular to c": 0.156}, "Hg": {"c": 0.184, "perpendicular to c": 0.168}, "P": {"c": 0.112, "perpendicular to c": 0.114}, "S": {"c": 0.158, "perpendicular to c": 0.136}}}, "structure": {"cell": {"a": 5.952, "c": 9.345}, "sites": [["Li", "2a", 0, 0, 0], ["Hg", "2b", 0, 0, 0.5], ["P", "2c", 0, 0.5, 0.25], ["S", "8g", 0.2012, 0.2807, 0.1396]], "relaxed_in": "r²SCAN", "starting_structure": "a calculated one, made by putting other elements into a structure from the Materials Project or the Crystallography Open Database and relaxing it with the learned potential PET-OMat"}, "ground_state": {"method": "r²SCAN", "program": "dft", "energy_above_hull_meV_per_atom": 0, "magnetic_order": "none"}, "notes_on_the_results": {"notes": ["For the interpolation, each force constant, apart from the dipoles' part, which is summed by Ewald's method, is shared among its pair's periodic images, with weights that fall as the seventh power of their distance, and the shares are then adjusted to meet Born and Huang's conditions of rotational invariance and zero stress. That leaves the modes at the superlattice's own wavevectors as they were calculated.", "The zone's boundary is listed only where a wave doubles the cell. The softest mode there has 79% of its kinetic energy on Hg and 17% on S. Hg moves furthest.", "The dispersion's lines are in the reciprocal axes of the conventional cell, and run from Γ up to the wave that doubles the primitive cell. A point with * is interpolated, which is least sure for the lowest branches, and can make a real mode imaginary, or an imaginary one real. At ζ = 0 the longitudinal modes have their shift for that direction."]}, "run_times": {"this_property": ["r²SCAN single point, 51 runs: from 6 s (7 atoms, 128 k-points) to 33 s (14 atoms, 64 k-points) on 4 vCPUs, summing to 17 min.", "r²SCAN DFPT permittivity and Born charges with their ground state (7 atoms, 5×5×5 k-mesh, further k-points of its own for the field's response): 16 s on 16 vCPUs (Intel Xeon).", "phonopy, phonon spectrum and thermal properties from given force constants (7 atoms): 3 s on 4 vCPUs (Intel Xeon).", "phonopy, phonon spectrum and thermal properties from given force constants (7 atoms): 14 s on 1 vCPU (Intel Xeon).", "phonopy, phonon density of states from given force constants (7 atoms): 6 s on 1 vCPU (Intel Xeon).", "phonopy, phonon dispersion from given force constants (7 atoms): 1 s on 1 vCPU (Intel Xeon).", "Together these used 74 vCPU-minutes."]}}